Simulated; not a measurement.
{"formula": "CdZnO2", "space_group": "Pmn2_1", "property": "Pockels effect", "method": {"name": "r²SCAN perturbation theory for χ⁽²⁾, the Raman tensors, the Born charges and the vibrations at Γ, in a clamped cell at 0 K and at low optical frequency", "program": "The DFT code, with our own scripts for combining those by Veithen, Gonze and Ghosez's formula", "known_error": "The error of these figures isn't known, since our tests against measurement counted no such run."}, "notes": ["r²SCAN can make the gap of an oxide of Zn far too narrow and the electrons' response too large, as in our tests it made ZnO's d₃₃ three times what Zu et al. (arXiv:2304.14532) measured.", "The remaining notes are on the crystal's structure and ground state.", "The gap of an oxide of Zn, Cd, In or tetravalent Sn in r²SCAN is often half the real one."], "caution": "Some of these results are doubtful; see the notes after them.", "structure": {"cell": {"a": 3.366, "b": 6.925, "c": 4.734}, "sites": [["Cd", "2a", 0, 0.1399, 0], ["Zn", "2a", 0, 0.6143, 0.0076], ["O", "2a", 0, 0.3991, 0.7321], ["O", "2a", 0, 0.8571, 0.7968]], "relaxed_in": "r²SCAN", "starting_structure": "a calculated one from the Alexandria database"}, "values": {"largest_r_pm_per_V": null, "largest_n3r_pm_per_V": null, "largest_n3r_over_the_permittivity_along_the_field_pm_per_V": null}, "ground_state": {"method": "r²SCAN", "program": "dft", "energy_above_hull_meV_per_atom": 66, "magnetic_order": "none"}, "notes_on_the_results": {"notes": ["This run failed a check, so its figures are only in these notes, as calculated, and aren't given as values. In r²SCAN the least direct gap is only 0.38 eV, under our limit of 0.7 eV, below which a response of third order depends strongly on the gap, and may not be converged.", "The electrons' response keeps r²SCAN's own gap, which is about 0.4 eV on its k-mesh, though a mesh can miss the band edges. The cell is clamped, as above its acoustic resonances, so the part that a piezoelectric strain adds is left out.", "r in pm/V, with its electrons' and its ions' parts in brackets, and x, y and z along a, b and c: r₁₃ = +11.4 (+15.0, −3.67), r₅₁ = +10.3 (+14.2, −3.94), r₂₃ = −9.06 (−9.56, +0.51), r₄₂ = −8.07 (−9.74, +1.67), r₃₃ = −0.29 (+1.97, −2.26), and symmetry gives the rest.", "The largest coefficient for any polarisation of the light and direction of the field is 12.3 pm/V, for light polarised at θ = 58° from z and φ = 0° from x, and a field at θ = 48° from z and φ = 0° from x. The clamped permittivity along that field is 11.7.", "Of that coefficient, taken as positive, the electrons give +17.1 pm/V and the ions −4.81. The ions' largest parts come from the vibrations at 353 cm⁻¹ (−2.39 pm/V, with its kinetic energy 84% on O) and 341 cm⁻¹ (−2.12 pm/V, with 87% on O).", "The electrons' refractive index n at low frequency is 2.465 for light polarised along a, 2.559 along b and 2.535 along c. A field E changes the refractive index n by −n³rE/2.", "The product n³r reaches 189 pm/V, for about the same light and field as r.", "The ratio of n³r to the clamped permittivity along the field reaches 16.2 pm/V, for about the same light and field as r.", "The remaining notes are on the crystal's structure and ground state.", "Another structure of this formula, one from Alexandria in space group Pna2_1, lies 25 meV per atom below the crystal."]}, "run_times": {"this_property": ["r²SCAN DFPT Raman tensors and χ⁽²⁾ with their ground state (8 atoms, 140 k-points, 1,408-point k-mesh for the density and further k-points of its own for the field's response): 8.1 min on 16 vCPUs (Intel Xeon).", "r²SCAN DFPT Γ-point phonons, permittivity and Born charges with their ground state (8 atoms, 336 k-points, further k-points of its own for the field's response): 91 s on 16 vCPUs (Intel Xeon).", "Together these used 2.6 vCPU-hours."]}}